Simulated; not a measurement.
{"formula": "K3Ta2AsSe11", "space_group": "Cc", "property": "relaxed structure and ground state", "method": {"name": "vdW-DF3-opt2", "program": "VASP 6.6.1", "in_general": "The crystal is relaxed with density functional theory in VASP, a plane-wave PAW code, using vdW-DF3-opt2, a nonlocal van der Waals functional, with spin. DFT starts from a learned potential's guess (PET-MAD or PET-OMat) where that lies near the starting structure, and from the starting structure too where the guess goes far. A few collinear magnetic orders are tried wherever a moment survives, and the relaxation keeps the starting symmetry unless such an order lowers it. All this is at 0 K, for perfectly ordered crystals, without zero-point energy, spin–orbit coupling or a Hubbard U. VASP gives the energies, forces and stresses, and our own optimiser moves the atoms and the cell, with the stress corrected for the finite cutoff."}, "values": {"volume_Å3_per_atom": 27.19, "density_g_per_cm3": 5.11, "formation_energy_eV_per_atom": -0.722, "band_gap_eV": 1.04, "least_direct_gap_eV": 1.12, "magnetic_order": "none"}, "structure": {"cell": {"a": 14.833, "b": 12.841, "c": 9.857, "beta": 100.07}, "sites": [["K", "4a", 0, 0.0702, 0], ["K", "4a", 0.1177, 0.4176, 0.7541], ["K", "4a", 0.2433, 0.0734, 0.6606], ["Ta", "4a", 0.1999, 0.2279, 0.2689], ["Ta", "4a", 0.3825, 0.2946, 0.0811], ["As", "4a", 0.4629, 0.1547, 0.8046], ["Se", "4a", 0.0385, 0.1707, 0.6671], ["Se", "4a", 0.0857, 0.3151, 0.0725], ["Se", "4a", 0.1183, 0.3493, 0.4274], ["Se", "4a", 0.1254, 0.0753, 0.3282], ["Se", "4a", 0.2045, 0.2031, 0.0046], ["Se", "4a", 0.297, 0.4697, 0.0238], ["Se", "4a", 0.308, 0.4057, 0.2541], ["Se", "4a", 0.3327, 0.2465, 0.4828], ["Se", "4a", 0.3698, 0.1533, 0.2858], ["Se", "4a", 0.3927, 0.3233, 0.8198], ["Se", "4a", 0.3891, 0.0943, -0.0001]], "relaxed_in": "vdW-DF3-opt2", "starting_structure": "a measured one from the Crystallography Open Database", "before_relaxation": {"space_group": "Cc", "cell": {"a": 14.924, "b": 12.938, "c": 9.943, "beta": 100.32}, "sites": [["K", "4a", 0, 0.0675, 0], ["K", "4a", 0.1196, 0.4193, 0.7515], ["K", "4a", 0.2468, 0.0768, 0.6657], ["Ta", "4a", 0.2014, 0.2274, 0.272], ["Ta", "4a", 0.3861, 0.2904, 0.0871], ["As", "4a", 0.4651, 0.1494, 0.818], ["Se", "4a", 0.0383, 0.1704, 0.6733], ["Se", "4a", 0.0902, 0.3098, 0.0718], ["Se", "4a", 0.1208, 0.3481, 0.4265], ["Se", "4a", 0.1297, 0.0765, 0.3289], ["Se", "4a", 0.2062, 0.2015, 0.0126], ["Se", "4a", 0.3006, 0.4625, 0.0241], ["Se", "4a", 0.3089, 0.4046, 0.2488], ["Se", "4a", 0.3337, 0.2471, 0.4821], ["Se", "4a", 0.3703, 0.1554, 0.2944], ["Se", "4a", 0.3952, 0.3136, 0.828], ["Se", "4a", 0.4006, 0.0925, 0.0125]]}}, "measured": ["Measured at an unlisted temperature: a = 14.924 Å, b = 12.938 Å, c = 9.943 Å and β = 100.32° (Do and Kanatzidis, Journal of Alloys and Compounds 381, 41, 2004; COD 1536479). The relaxed volume is 2.1% smaller. In the measured cell, the relaxed fractional coordinates put every atom within 0.15 Å of its measured place. One Se atom's nearest Se in the measured crystal lies at 2.38 Å, and in the relaxed one those two lie 2.46 Å apart. Either the calculation or the measurement may be at fault, since published coordinates are often much less sure than the cell."], "notes_on_the_results": {"notes": ["Relaxed K₃Ta₂AsSe₁₁: space group Cc, 34 atoms in the primitive cell, 27.19 Å³ per atom, 5.11 g/cm³", "Neighbours: K1 has 11 Se at 3.31 to 4.01 Å [1 more Se at 4.40 Å]. K2 has 10 Se at 3.34 to 3.86 Å and 1 As at 3.90 Å [1 more Se at 4.05 Å]. K3 has 9 Se at 3.23 to 3.91 Å and 1 As at 3.48 Å [1 more Se at 4.06 Å]. Ta1 and Ta2 have 7 Se at 2.36 to 2.87 Å [distorted TaSe₇ pentagonal bipyramid]. As has 3 Se (1 at 2.41, 1 at 2.42 and 1 at 2.50 Å) and 2 K at 3.48 and 3.90 Å. Se1 and Se4 have 1 Ta at 2.36 to 2.37 Å and 4 K at 3.23 to 3.66 Å. Se2 has 1 Se at 2.46 Å, 1 Ta at 2.59 Å (Se–Se–Ta 63°) and 3 K (1 at 3.42, 1 at 3.51 and 1 at 3.86 Å). Se3 has 1 As at 2.41 Å, 1 Ta at 2.64 Å (As–Se–Ta 101°) and 2 K at 3.34 and 3.45 Å. Se5 has 1 Se at 2.46 Å, 2 Ta at 2.64 and 2.87 Å and 4 K at 3.47 to 3.91 Å. Se6 and Se8 have 1 Se at 2.39 to 2.42 Å, 1 Ta at 2.59 to 2.63 Å (Se–Se–Ta 63 to 64°) and 2 K at 3.25 to 3.48 Å. Se7 has 1 Se at 2.39 Å, 2 Ta at 2.61 and 2.81 Å and 2 K at 3.42 and 3.62 Å. Se9 has 2 Se at 2.42 and 2.98 Å, 2 Ta at 2.67 and 2.74 Å and 2 K at 3.56 and 3.85 Å. Se10 has 1 As at 2.42 Å, 1 Ta at 2.63 Å (As–Se–Ta 92°) and 3 K (1 at 3.84, 1 at 4.01 and 1 at 4.06 Å). Se11 has 1 As at 2.50 Å, 1 Ta at 2.70 Å, 1 Se at 2.98 Å and 3 K (1 at 3.61, 1 at 3.66 and 1 at 3.85 Å). The shortest Ta–Ta distance is 3.64 Å.", "Formation energy: −0.722 eV per atom, from bcc K (space group Im-3m), bcc Ta (space group Im-3m), grey As (space group R-3m) and trigonal Se (space group P3_121).", "Magnetism: no moments survive from a start with parallel spins.", "Band gap (vdW-DF3-opt2): 1.04 eV, indirect, from a point near k = (0, 0.6, 0) to a point near k = (0.83, 0, −0.58). The least direct gap is 1.12 eV, at a point near k = (0.76, 0.02, 0.39). Here k is in the reciprocal axes of the conventional cell."]}, "run_times": {"this_calculation": ["The learned potential PET-MAD, first guess at the structure, which DFT may not use (34 atoms): 11 s on 4 vCPUs (Intel Xeon).", "VASP, vdW-DF3-opt2 single point, 2 runs (34 atoms): 3.8 min (9 k-points, spin-polarised, light settings) and 11 min (24 k-points) on 32 vCPUs (AMD EPYC).", "The learned potential PET-OMat, finite-difference Hessian to precondition DFT's relaxation (34 atoms): 13 s on 4 vCPUs (Intel Xeon).", "VASP, vdW-DF3-opt2 relaxation (34 atoms, 9 k-points, 5 steps): 21 min on 32 vCPUs (Intel Xeon).", "VASP, vdW-DF3-opt2 single point with band energies (34 atoms, 12 k-points, bands at 168 k-points): 33 min on 32 vCPUs (AMD EPYC).", "Together these used 37 vCPU-hours."]}}